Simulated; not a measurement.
{"formula": "Ba4SrTe5", "space_group": "I4/mmm", "property": "large polarons", "method": {"name": "r²SCAN+rVV10, by Fröhlich's model and Feynman's solution of it, from the band masses, the Born charges and the vibrations at Γ, with the response to a field in r²SCAN", "program": "dft", "known_error": "In our tests on six simple semiconductors and halides, the electrons' coupling lay within 20% of the value that follows from measurements in five (listed by Devreese, arXiv:cond-mat/0004497) and was half of it in CuCl (whose measured phonon we took from memory), and holes, edges of d or f bands and compounds of Pb, Bi or Po weren't tested."}, "notes": ["Spin–orbit coupling is left out. Where an edge is made of the levels of Te, other than s levels, it can change that carrier's mass severalfold, and the other values change with the mass.", "Masses are in electron masses, at the polar phonons' energy from each band edge, and α is the Fröhlich coupling. The model leaves out short-range forces, which can trap a carrier whatever its α.", "Here k is in the reciprocal vectors of the cell that is given.", "The remaining notes are on the crystal's structure and ground state.", "The gap in r²SCAN+rVV10 is typically 20 to 30% too narrow, by our tests.", "With spin–orbit coupling a gap in r²SCAN+rVV10 is usually too narrow, so it needn't be nearer the real one than the gap without."], "caution": "Some of these results are doubtful; see the notes after them.", "structure": {"cell": {"a": 4.92, "c": 34.728}, "sites": [["Ba", "4e", 0, 0, 0.199], ["Ba", "4e", 0, 0, 0.4013], ["Sr", "2a", 0, 0, 0], ["Te", "2b", 0, 0, 0.5], ["Te", "4e", 0, 0, 0.0973], ["Te", "4e", 0, 0, 0.3001]], "relaxed_in": "r²SCAN+rVV10", "starting_structure": "a calculated one from the Alexandria database"}, "values": {"electron_frohlich_coupling": null, "electron_polaron_binding_meV": null, "electron_polaron_mass_m_e": null, "hole_frohlich_coupling": 2.08, "hole_polaron_binding_meV": 38, "hole_polaron_mass_m_e": 0.99, "mean_longitudinal_polar_phonon_meV": 18}, "ground_state": {"method": "r²SCAN+rVV10", "program": "dft", "energy_above_hull_meV_per_atom": 11, "magnetic_order": "none"}, "notes_on_the_results": {"notes": ["ε∞ is 5.38 and ε₀ is 11.2, and 1/ε∞ − 1/ε₀, as a mean over directions, is 0.0968. The longitudinal polar modes that screen most lie at about 17 meV.", "Electrons, at the zone-boundary point k = (0, 0, 1): the conductivity mass is 0.38, and α uses ⟨√m⟩² = 0.44. Summed over the polar modes, α is 1.78, and with a mean phonon of 18 meV the length √(ħ/2mω) is 22.1 Å. The polaron is bound by 32.3 meV, and its mass is 0.57. With the band's anisotropy, the coupling is taken to add to the polaron's mass as α = 2.10 would in a round band. By direction and band, the masses run from about 0.27 to 1.8 or more, so one mass stands for them only roughly. None of these numbers for the electrons counts as a value, since in r²SCAN+rVV10 another valley at the zone-boundary point k = (0.5, 0.5, 0), or a flat stretch of the band, lies within 0.05 eV of their edge, and the model leaves that out.", "Holes, at Γ: the conductivity mass is 0.66, and α uses ⟨√m⟩² = 0.60, over 3 bands. Summed over the polar modes, α is 2.08, and with a mean phonon of 18 meV the length √(ħ/2mω) is 19.0 Å. The polaron is bound by 37.8 meV, and its mass is 0.99. The bands' mixing, which is left out, would make the polaron heavier. By direction and band, the masses run from about 0.18 to 1.3 or more, so one mass stands for them only roughly.", "The remaining notes are on the crystal's structure and ground state.", "Another structure of this formula, one built by analogy with a form of Ba₄CaTe₅, in space group R-3m, lies 6 meV per atom below the crystal."]}, "run_times": {"this_property": ["r²SCAN+rVV10 finite-difference Γ-point phonons with their ground state (10 atoms, 49 k-points): 47 s on 16 vCPUs (Intel Xeon).", "r²SCAN DFPT permittivity and Born charges with their ground state (10 atoms, 49 k-points, further k-points of its own for the field's response): 45 s on 16 vCPUs (Intel Xeon).", "r²SCAN+rVV10 single point with band energies, 2 runs (10 atoms, 25 k-points, bands at 49 k-points): 9 to 14 s each on 16 vCPUs (Intel Xeon).", "r²SCAN+rVV10 single point with band energies, 3 runs (10 atoms, 25 k-points): from 6 s to 12 s (both of those: bands at 4 k-points) on 4 vCPUs (Intel Xeon), summing to 29 s.", "Together these used 33 vCPU-minutes."]}}